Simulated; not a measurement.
{"formula": "RbK2PtO4", "space_group": "I-4m2", "property": "altermagnetism and spin splitting", "method": {"name": "r²SCAN", "program": "dft", "known_error": "Its classing of a given order agreed with a second analysis for all 137 antiferromagnets in our tests, so it is as sure as the calculated order and structure."}, "notes": ["These values belong to the calculated collinear order, which may well not be the real one, and another order would have others.", "In the calculated order, spins are opposed in all of the Pt–Pt pairs at 5.78 Å and in none at 6.39 Å. The real crystal's pattern can be another.", "The values leave out spin–orbit coupling.", "The remaining notes are on the crystal's structure and ground state.", "With spin–orbit coupling a gap in r²SCAN is usually too narrow, so it needn't be nearer the real one than the gap without.", "The magnetic orders were compared without spin–orbit coupling, which is strong on Pt, and can change which is lowest.", "r²SCAN can choose the wrong magnetic order, or give one to a crystal that really has none."], "caution": "The crystal's structure or ground state is in some doubt; see the notes after the results.", "values": {"is_altermagnet": false, "largest_spin_moment_within_a_sphere_μB": 0.85}, "structure": {"cell": {"a": 6.392, "c": 7.218}, "sites": [["Rb", "2a", 0, 0, 0], ["K", "2b", 0, 0, 0.5], ["K", "2c", 0, 0.5, 0.25], ["Pt", "2d", 0, 0.5, 0.75], ["O", "8h", 0.2916, 0.7916, 0.25]], "relaxed_in": "r²SCAN", "starting_structure": "a calculated one from the Alexandria database"}, "ground_state": {"method": "r²SCAN", "program": "dft", "energy_above_hull_meV_per_atom": 3, "magnetic_order": "antiferromagnetic"}, "notes_on_the_results": {"notes": ["It isn't an altermagnet, since a translation takes one spin's atoms to the other's, which makes the two spins' bands the same at every k-point. None of the orders that were searched is one.", "The remaining notes are on the crystal's structure and ground state.", "Without a U, the gap in r²SCAN of a compound with moments on an open d shell can be several times too narrow."]}}